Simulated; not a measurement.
{"material": "amorphous SiO₂/largely crystalline HfO₂ with an oxide layer of Cs", "family": "dipole layers between amorphous silica and largely crystalline hafnia", "design": {"dopant": "Cs", "codopant": null, "share": 50}, "added_cations_1e14_per_cm2": {"Cs": 7.26}, "method": "Learned potentials made this structure. NEP89 quenched the two films, and PET-MAD relaxed them, and then, with every mass set to 25 u, melted the middle of the stack at 5000 K, held it at 3200 K for 4.5 ps, cooled it to 1400 K in 9 ps and then to 100 K, and relaxed it. r²SCAN at 500 eV (PAW, Γ point, dipole correction) then relaxed it for up to 12 steps, towards 0.12 eV/Å. Atoms tagged 0 stayed where the potentials put them, and those tagged 2 moved as one body. The undoped stacks' and crystalline oxides' values were calculated beforehand in the DFT code, with the same PAW files. A threshold shift is the vacuum step of a blank, which is the same stack with a layer of HfO₂, less this stack's.", "check_against_measurements": "This method missed its check: for six elements, differences between mean shifts were 0.32 V off, where 0.25 was allowed and predicting no change gives 0.44. That supports a large change's direction, and not its size. The other quantities are unchecked. No measured shift was compared for Cs.", "limits": "There is no silicon channel, gate metal or fixed charge, and the layer was put at the interface by hand. The potentials have no explicit long-range electrostatics. PET-MAD's energies favour large dipoles more than r²SCAN's do, so it probably exaggerates differences between layers. The slab's free faces can set its gap. The melt's height is fixed by an assumed volume for each oxide, which the added thickness mostly repeats.", "note": "This is one small glass. Its step scatters from glass to glass by 0.6 to 1.2 V, depending on the layer, so only the mean of many is a prediction. A state's shares are as the DFT code divides it among the atoms, and another division would give other shares.", "zero_of_the_shifts": "The blank only adds HfO₂ to HfO₂, which should shift nothing, yet its vacuum step lies 0.26 ± 0.05 V from that of the stack with no layer, for an unknown cause. So the zero of these shifts is unsure by about that much, and those from the blank were mostly more negative than the measured ones.", "threshold_shift_of_all_cells_V": {"mean": -2.41, "standard_error": 0.131, "cells": 118, "mean_from_the_stack_with_no_layer": -2.133}, "r2SCAN": {"vacuum_step_hafnia_less_silica_eV": 2.186, "slab_gap_eV": 1.685, "highest_filled_state_shares": {"O": 0.94, "Si": 0.0, "Hf": 0.05, "Cs": 0.01}, "lowest_empty_state_shares": {"O": 0.6, "Si": 0.39, "Hf": 0.0, "Cs": 0.01}, "threshold_shift_V": -3.805, "largest_force_left_eV_per_angstrom": 3.249, "dopants": {"Cs": {"effective_coordination_number": 5.35, "oxygen_bond_angstrom": 3.033, "share_of_its_oxygens_on_Si": 0.57, "share_of_its_oxygens_on_Hf": 0.47}}, "Si_O_Si_bridges": 46, "oxygens_on_one_Si": 4, "O_O_bonds": 0}, "structure_from_the_learned_potentials": {"cell_angstrom": [10.5, 10.5, 31.0], "elements": "O O O O O O Si Si O Si Si O Si Si O O O Si O O O O O Si O Si O O O O O O Si O O Si Si Si O Si O O O O Si O O O Si O O Si Si Si O Si O O O Si O Si O O O Si O O O Si O O O Hf O Hf O O Hf O O O O O Hf Hf O O O O O O Hf O Hf O O O O Hf O O O O O O Hf Hf Hf Hf O O Hf O O O Hf Hf O O O Hf O O O Hf Hf Hf O Hf O O O Hf Hf O O Hf O O O O O Hf Cs O Cs Cs Cs O Cs Cs Cs O Cs O", "tags": "010010110101110000001111100001100101110110010101000011100010001111111111211221122212122212112112111122211112121122222122212122222121121112112111111111111111", "positions_angstrom": [[6.141, 8.973, 7.696], [9.99, 4.709, 12.117], [9.391, 1.949, 9.456], [10.166, 5.298, 6.65], [0.799, 7.773, 10.324], [6.963, 2.756, 8.808], [8.336, 3.2, 9.543], [1.491, 10.123, 13.752], [1.742, 6.793, 5.878], [4.55, 8.536, 10.753], [8.683, 5.002, 7.256], [8.885, 0.382, 11.534], [8.683, 3.852, 12.494], [3.255, 8.812, 15.951], [5.403, 3.307, 6.85], [3.148, 7.397, 8.054], [1.824, 9.548, 8.379], [3.17, 6.574, 6.65], [3.683, 3.306, 8.828], [4.172, 9.455, 9.445], [5.2, 9.118, 12.117], [9.081, 2.446, 13.262], [1.57, 4.295, 10.504], [3.112, 3.758, 10.28], [5.516, 7.368, 10.218], [0.199, 6.823, 6.4], [8.494, 9.266, 6.972], [4.538, 7.1, 5.921], [6.724, 8.22, 5.4], [3.195, 2.405, 11.222], [4.285, 8.628, 14.62], [7.877, 6.436, 7.034], [0.592, 8.653, 8.966], [1.733, 3.617, 13.015], [10.077, 9.801, 9.449], [9.045, 0.429, 9.889], [1.716, 7.702, 11.661], [5.606, 8.438, 13.678], [7.638, 0.006, 9.21], [6.15, 5.245, 12.995], [5.159, 4.163, 13.482], [3.407, 5.007, 6.901], [8.854, 4.558, 8.829], [1.45, 6.284, 12.397], [5.357, 8.448, 6.339], [7.741, 4.791, 13.395], [4.016, 9.436, 6.681], [2.823, 7.355, 16.457], [8.147, 7.855, 6.19], [7.968, 3.675, 6.57], [6.979, 1.038, 6.863], [7.304, 10.127, 7.683], [2.046, 2.145, 12.336], [5.294, 5.77, 10.279], [6.914, 9.161, 14.145], [4.506, 4.257, 7.817], [0.11, 7.644, 7.802], [5.345, 5.358, 8.73], [5.874, 6.806, 13.43], [3.329, 9.028, 8.129], [9.567, 7.525, 5.422], [6.842, 2.643, 7.198], [8.023, 3.329, 11.118], [2.456, 0.92, 13.336], [3.226, 7.761, 11.22], [9.843, 1.166, 12.595], [3.934, 5.048, 10.815], [0.619, 1.664, 11.712], [6.412, 5.325, 11.341], [1.093, 4.759, 12.002], [1.894, 9.55, 15.168], [10.446, 0.241, 13.788], [10.318, 3.566, 25.598], [1.558, 6.492, 17.946], [6.677, 3.893, 17.716], [10.317, 10.256, 24.072], [5.067, 9.138, 23.785], [6.812, 5.211, 22.044], [5.244, 6.582, 21.417], [5.066, 6.416, 23.586], [5.068, 3.886, 23.776], [6.815, 3.567, 25.595], [1.663, 0.204, 19.876], [8.567, 9.142, 23.78], [5.2, 1.401, 21.374], [6.817, 5.005, 24.066], [10.319, 6.372, 25.538], [10.315, 1.123, 25.549], [3.378, 2.527, 21.643], [1.566, 9.136, 23.781], [9.982, 7.67, 21.242], [0.901, 5.656, 19.753], [1.566, 7.664, 25.169], [3.359, 10.445, 21.943], [3.481, 4.057, 20.039], [8.568, 3.891, 23.783], [8.974, 10.366, 19.751], [6.965, 2.428, 21.147], [8.839, 2.724, 19.418], [3.408, 9.513, 20.164], [5.074, 1.165, 23.588], [8.567, 6.419, 23.583], [3.314, 8.812, 25.6], [6.865, 0.098, 22.002], [10.417, 10.45, 21.948], [4.296, 7.77, 20.13], [6.872, 3.851, 19.602], [1.567, 2.417, 25.174], [8.376, 6.464, 21.472], [5.066, 7.666, 25.172], [1.891, 8.321, 20.972], [4.941, 2.753, 19.646], [10.319, 5.003, 24.066], [3.317, 6.37, 25.541], [1.571, 6.414, 23.583], [10.315, 8.814, 25.596], [3.317, 10.251, 24.071], [0.089, 9.263, 20.161], [6.816, 6.373, 25.54], [6.817, 8.815, 25.598], [8.568, 1.171, 23.588], [1.603, 1.526, 21.47], [1.569, 3.884, 23.779], [10.242, 2.447, 21.652], [3.318, 3.564, 25.596], [3.318, 5.002, 24.066], [8.566, 7.669, 25.168], [5.068, 2.419, 25.17], [3.319, 1.122, 25.541], [8.563, 1.109, 21.29], [1.563, 1.164, 23.591], [3.03, 5.064, 18.355], [6.885, 7.637, 21.067], [6.817, 10.257, 24.073], [10.198, 3.921, 20.268], [1.553, 3.045, 19.903], [5.305, 5.221, 19.989], [8.567, 2.418, 25.175], [0.359, 5.735, 16.731], [10.259, 5.16, 21.985], [6.821, 1.124, 25.548], [3.188, 5.45, 21.71], [3.741, 9.791, 17.089], [1.323, 6.541, 21.487], [1.356, 1.3, 17.432], [8.49, 5.242, 19.887], [3.429, 4.334, 15.679], [8.396, 7.739, 11.664], [8.977, 3.748, 16.397], [4.994, 0.123, 19.884], [9.408, 8.211, 16.065], [6.339, 0.769, 17.571], [5.67, 6.877, 17.717], [1.382, 8.965, 12.615], [5.862, 1.416, 12.814], [0.637, 8.299, 18.434]]}, "structure_after_r2SCAN": {"cell_angstrom": [10.5, 10.5, 31.0], "elements": "O O O O O O Si Si O Si Si O Si Si O O O Si O O O O O Si O Si O O O O O O Si O O Si Si Si O Si O O O O Si O O O Si O O Si Si Si O Si O O O Si O Si O O O Si O O O Si O O O Hf O Hf O O Hf O O O O O Hf Hf O O O O O O Hf O Hf O O O O Hf O O O O O O Hf Hf Hf Hf O O Hf O O O Hf Hf O O O Hf O O O Hf Hf Hf O Hf O O O Hf Hf O O Hf O O O O O Hf Cs O Cs Cs Cs O Cs Cs Cs O Cs O", "tags": "010010110101110000001111100001100101110110010101000011100010001111111111211221122212122212112112111122211112121122222122212122222121121112112111111111111111", "positions_angstrom": [[6.141, 8.973, 7.696], [9.999, 4.68, 12.149], [9.391, 1.949, 9.456], [10.166, 5.298, 6.65], [0.843, 7.76, 10.29], [6.963, 2.756, 8.808], [8.336, 3.198, 9.563], [1.411, 10.128, 13.715], [1.742, 6.793, 5.878], [4.57, 8.546, 10.755], [8.683, 5.002, 7.256], [8.864, 0.389, 11.535], [8.663, 3.858, 12.52], [3.361, 9.144, 15.759], [5.403, 3.307, 6.85], [3.148, 7.397, 8.054], [1.824, 9.548, 8.379], [3.17, 6.574, 6.65], [3.683, 3.306, 8.828], [4.172, 9.455, 9.445], [5.265, 9.135, 12.078], [8.999, 2.455, 13.315], [1.549, 4.314, 10.492], [3.09, 3.76, 10.282], [5.495, 7.367, 10.186], [0.199, 6.823, 6.4], [8.494, 9.266, 6.972], [4.538, 7.1, 5.921], [6.724, 8.22, 5.4], [3.123, 2.386, 11.169], [4.08, 8.458, 14.344], [7.877, 6.436, 7.034], [0.592, 8.653, 8.966], [1.759, 3.629, 13.017], [10.077, 9.801, 9.449], [9.037, 0.425, 9.907], [1.717, 7.712, 11.666], [5.524, 8.366, 13.604], [7.638, 0.006, 9.21], [6.132, 5.195, 12.927], [5.213, 4.079, 13.483], [3.407, 5.007, 6.901], [8.854, 4.558, 8.829], [1.442, 6.288, 12.376], [5.357, 8.448, 6.339], [7.751, 4.88, 13.36], [4.016, 9.436, 6.681], [3.006, 7.982, 16.852], [8.147, 7.855, 6.19], [7.968, 3.675, 6.57], [6.979, 1.038, 6.863], [7.304, 10.127, 7.683], [2.012, 2.157, 12.325], [5.278, 5.777, 10.28], [6.772, 9.077, 14.216], [4.506, 4.257, 7.817], [0.11, 7.644, 7.802], [5.345, 5.358, 8.73], [5.836, 6.764, 13.307], [3.329, 9.028, 8.129], [9.567, 7.525, 5.422], [6.842, 2.643, 7.198], [8.043, 3.341, 11.124], [2.406, 0.865, 13.23], [3.228, 7.83, 11.258], [9.779, 1.213, 12.607], [3.912, 5.057, 10.793], [0.54, 1.748, 11.726], [6.408, 5.275, 11.28], [1.099, 4.753, 12.014], [1.833, 9.62, 15.138], [10.377, 0.255, 13.765], [9.8, 4.189, 25.566], [1.399, 7.117, 17.993], [6.418, 4.349, 17.739], [9.799, 10.88, 24.04], [4.549, 9.761, 23.753], [6.293, 5.794, 21.964], [4.694, 7.104, 21.409], [4.548, 7.039, 23.554], [4.55, 4.51, 23.744], [6.297, 4.19, 25.563], [1.156, 0.89, 19.868], [8.049, 9.765, 23.748], [4.631, 1.903, 21.294], [6.299, 5.628, 24.034], [9.801, 6.996, 25.506], [9.797, 1.746, 25.517], [2.896, 3.146, 21.601], [1.048, 9.76, 23.749], [9.448, 8.251, 21.012], [0.545, 6.266, 19.722], [1.048, 8.287, 25.137], [2.896, 11.094, 21.922], [2.975, 4.644, 20.033], [8.05, 4.514, 23.752], [8.471, 10.948, 19.705], [6.384, 3.025, 21.119], [8.344, 3.285, 19.577], [2.737, 10.021, 20.222], [4.557, 1.788, 23.556], [8.049, 7.042, 23.551], [2.796, 9.436, 25.568], [6.336, 0.706, 21.908], [9.882, 11.094, 21.895], [3.612, 8.264, 20.167], [6.379, 4.47, 19.649], [1.049, 3.04, 25.142], [7.86, 7.093, 21.451], [4.548, 8.289, 25.14], [1.3, 9.048, 21.296], [4.416, 3.327, 19.569], [9.801, 5.626, 24.034], [2.8, 6.993, 25.51], [1.053, 7.037, 23.552], [9.797, 9.437, 25.564], [2.799, 10.874, 24.039], [-0.38, 9.937, 20.209], [6.298, 6.996, 25.508], [6.299, 9.438, 25.566], [8.05, 1.794, 23.556], [1.098, 2.179, 21.479], [1.051, 4.507, 23.748], [9.75, 3.115, 21.72], [2.8, 4.187, 25.565], [2.8, 5.626, 24.035], [8.048, 8.292, 25.136], [4.55, 3.042, 25.138], [2.802, 1.745, 25.509], [8.047, 1.766, 21.289], [1.045, 1.787, 23.559], [2.486, 5.338, 18.196], [6.316, 8.199, 20.974], [6.299, 10.88, 24.041], [9.728, 4.541, 20.317], [1.037, 3.662, 19.936], [4.783, 5.838, 19.866], [8.049, 3.042, 25.143], [0.098, 6.782, 16.696], [9.755, 5.836, 21.943], [6.303, 1.747, 25.517], [2.704, 6.044, 21.693], [4.25, 10.492, 16.177], [0.842, 7.179, 21.472], [2.353, 2.149, 17.54], [8.004, 5.865, 19.842], [4.316, 5.446, 16.041], [8.771, 7.736, 12.609], [8.949, 4.531, 16.637], [4.295, 0.652, 19.716], [9.341, 9.213, 16.438], [6.237, 1.456, 17.808], [5.809, 8.276, 18.254], [1.249, 8.948, 12.598], [5.401, 1.322, 13.909], [0.764, 9.004, 18.646]]}, "run_times": ["melt and quench of 2 cells with the learned potential PET-MAD, 64 runs (156 atoms): 2,062 to 5,764 s each on 4 vCPUs (AMD EPYC, Intel Xeon).", "r²SCAN relaxation, 125 runs (156 atoms): 145 to 1,074 s each on 16 vCPUs (AMD EPYC, Intel Xeon).", "HSE06 single point, 4 runs (156 atoms): 440 to 993 s each on 16 vCPUs (AMD EPYC, Intel Xeon)."]}